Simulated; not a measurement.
{"formula": "C18H16N2O", "space_group": "P-1", "property": "effective masses", "method": {"name": "r²SCAN+rVV10 without spin–orbit coupling or phonons, as the bare bands' conductivity masses, averaged over each edge's carriers at 300 K", "program": "The DFT code and BoltzTraP2 26.3.1"}, "notes": ["A carrier's mass is the harmonic mean over directions.", "The distance to the next band is the least at one k-point, among the states within 0.1 eV of the edge.", "A density-of-states mass gives the effective density of states at 300 K, and can lie under the conductivity mass where a band isn't parabolic.", "Coordinates of k are in the reciprocal axes of the conventional cell.", "The remaining notes are on the crystal's structure and ground state.", "In a crystal of molecules, the gap in r²SCAN+rVV10 was typically 35 to 45% narrower than by G₀W₀ in our tests."], "caution": "Some of these results are doubtful; see the notes after them.", "structure": {"cell": {"a": 8.883, "b": 9.086, "c": 9.54, "alpha": 84.98, "beta": 71.24, "gamma": 65.11}, "sites": [["C", "2i", 0.016, 0.2363, 0.186], ["C", "2i", 0.0559, 0.1629, 0.3106], ["C", "2i", 0.0855, 0.8187, 0.1417], ["C", "2i", 0.1501, 0.2465, 0.0661], ["C", "2i", 0.1506, 0.5802, 0.2591], ["C", "2i", 0.2296, 0.0957, 0.3111], ["C", "2i", 0.2597, 0.7956, 0.0914], ["C", "2i", 0.2708, 0.0102, 0.4389], ["C", "2i", 0.2691, 0.396, 0.5254], ["C", "2i", 0.3284, 0.5477, 0.2197], ["C", "2i", 0.3178, 0.3723, 0.6674], ["C", "2i", 0.3533, 0.1174, 0.1852], ["C", "2i", 0.3827, 0.6577, 0.1293], ["C", "2i", 0.4211, 0.8855, 0.4451], ["C", "2i", 0.4183, 0.8192, 0.5943], ["C", "2i", 0.4178, 0.1925, 0.6849], ["C", "2i", 0.4302, 0.3311, 0.3933], ["C", "2i", 0.4541, 0.4038, 0.2632], ["H", "2i", 0.016, 0.073, 0.882], ["H", "2i", 0.0456, 0.8478, 0.5941], ["H", "2i", 0.116, 0.7178, 0.819], ["H", "2i", 0.124, 0.3004, 0.9655], ["H", "2i", 0.1043, 0.4925, 0.3199], ["H", "2i", 0.1639, 0.0477, 0.5431], ["H", "2i", 0.187, 0.3312, 0.5327], ["H", "2i", 0.1911, 0.5243, 0.5143], ["H", "2i", 0.1989, 0.4222, 0.7621], ["H", "2i", 0.2979, 0.8838, 0.0236], ["H", "2i", 0.3292, 0.1333, 0.6969], ["H", "2i", 0.3965, 0.439, 0.6645], ["H", "2i", 0.4162, 0.6503, 0.8177], ["H", "2i", 0.4879, 0.0762, 0.1825], ["H", "2i", 0.4517, 0.1744, 0.7873], ["H", "2i", 0.5194, 0.6368, 0.0901], ["O", "2i", 0.2936, 0.8873, 0.7058], ["N", "2i", 0.0318, 0.7114, 0.2219], ["N", "2i", 0.3154, 0.1914, 0.0664]], "relaxed_in": "r²SCAN+rVV10", "starting_structure": "a measured one from the Crystallography Open Database"}, "values": {"electron_mass_mₑ": 2.8, "electron_masses_by_direction_mₑ": {"at 11° from the normal to the ac plane": 1.6, "at 10° from a": 2.6, "at 8° from the normal to the ab plane": 26}, "electron_density_of_states_mass_mₑ": 3.4, "effective_density_of_conduction_states_at_300_K_per_cm3": 1.6e+20, "conduction_bottom_at": "zone-boundary point k = (0, 0, 0.5)", "distance_to_the_next_conduction_band_eV": 0.22, "hole_mass_mₑ": 7.1, "hole_masses_by_direction_mₑ": {"at 15° from [1−11]": 4.2, "at 19° from [111]": 7.2, "at 8° from [10−1]": 22}, "hole_density_of_states_mass_mₑ": 5.3, "effective_density_of_valence_states_at_300_K_per_cm3": 3e+20, "valence_top_at": "zone-boundary point k = (0.5, 0, 0)", "distance_to_the_next_valence_band_eV": 0.16}, "ground_state": {"method": "r²SCAN+rVV10", "program": "dft", "energy_above_hull_meV_per_atom": 209, "magnetic_order": "none"}, "notes_on_the_results": {"notes": ["The remaining notes are on the crystal's structure and ground state.", "Its volume ends 5% smaller than in the measured structure from which it began. The calculation leaves out thermal and zero-point expansion."], "on_the_method": {"known_error": "We have no test on crystals of molecules or on bands as narrow as its holes', whose masses depend strongly on the functional, and whose real carriers often hop as small polarons."}}, "run_times": {"this_property": ["r²SCAN+rVV10 single point with band energies, 5 runs (74 atoms, 18 k-points): from 15 s (bands at 46 k-points) to 1.7 min (bands at 320 k-points) on 16 vCPUs, summing to 5.8 min.", "BoltzTraP2, band interpolation and Boltzmann transport (74 atoms, 8 bands, 444 irreducible k-points): 4 s on 4 vCPUs (AMD EPYC).", "Together these used 93 vCPU-minutes."]}}